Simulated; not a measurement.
{"formula": "Be2MnI8", "space_group": "C2/m", "property": "band gap", "method": {"name": "HSE06, without phonons or spin–orbit coupling", "program": "dft", "known_error": "In our tests HSE06 and r²SCAN disagreed on which magnets are half-metals, as on Co₂MnSi and Co₂FeSi, and we have no test of one spin's gap against measurement."}, "notes": ["HSE06 exaggerates a metal's splitting of the spins, and can make a half-metal of one that really has no such gap, or no moments.", "The calculation keeps the crystal's symmetry, so it could miss a gap that needs orbitals or charges to order, or atoms to pair.", "The remaining notes are on the crystal's structure and ground state.", "r²SCAN+U+rVV10 can choose the wrong magnetic order, or give one to a crystal that really has none."], "caution": "The crystal's structure or ground state is in some doubt; see the notes after the results.", "values": {"band_gap_eV": 0.0, "gap_of_one_spin_eV": 3.25, "sizes_of_the_largest_moments_within_atomic_spheres_μB": {"Mn": 4.25, "I": 0.12}}, "structure": {"cell": {"a": 14.24, "b": 8.1, "c": 6.54, "beta": 91}, "sites": [["Be", "4i", 0.1664, 0, 0.4011], ["Mn", "2a", 0, 0, 0], ["I", "4i", 0.1696, 0, 0.7691], ["I", "4i", 0.3275, 0, 0.3164], ["I", "8j", 0.0831, 0.2351, 0.252]], "relaxed_in": "r²SCAN+U+rVV10 (U = 1.7 eV on Mn)", "starting_structure": "a calculated one from the Alexandria database"}, "ground_state": {"method": "r²SCAN+U+rVV10", "program": "dft", "energy_above_hull_meV_per_atom": 111, "band_gap_eV": 0.0, "band_gap_with_spin_orbit_eV": 0.0, "magnetic_order": "ferromagnetic"}, "notes_on_the_results": {"notes": ["It is a half-metal in HSE06: the minority spin has a gap of 3.25 eV, with the Fermi level about 0.3 eV above the gap's lower edge.", "In r²SCAN+U+rVV10 it is a half-metal too.", "The remaining notes are on the crystal's structure and ground state.", "The crystal's relaxation moved far from the starting structure.", "The crystal comes out as a metal with its U, which suits insulators: a U favours moments, and an order of charges or orbitals that would open a gap can be missed."]}, "run_times": {"this_property": ["HSE06 single point with band energies, 2 runs (11 atoms, 48 k-points, bands at 10 k-points, spin-polarised): 76 to 80 s each on 32 vCPUs (Intel Xeon).", "PBEsol+U single point, 2 runs (11 atoms, 9 k-points, spin-polarised): 12 to 15 s each on 4 vCPUs (Intel Xeon).", "PBEsol+U search for the lowest filling of the orbitals (11 atoms, 9 k-points, spin-polarised, light settings): 16 s on 4 vCPUs (Intel Xeon).", "Together these used 86 vCPU-minutes."]}}